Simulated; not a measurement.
{"subject": "A step of wet etching: the Si–C bond of SiF₃–CH₃, attacked in water by H₂O₂ with F⁻, as an oxidant, with 3 further water molecules", "context": "The cluster is a free molecule that stands for one site of a low-k organosilicate, with no lattice to hold it. The etchant is met in buffered HF with H₂O₂. Clusters and etchants are crossed systematically, so this needn't be a workable etch, and one step's rate isn't a film's etch rate.", "cluster_smiles": "F[Si:1](F)(F)[CH3:2]", "etchant_smiles": "[OH:3][OH:4].[F-]", "numbered_atoms": "1 is the centre, 2 leaves it, and 3 or an atom like it attacks, and parts from 4. Protons on N, O, S and halogens are free to move, so the names are of the starting forms.", "total_charge": -1, "method": {"search": "A learned potential (OrbMol-v2), with a correction for the solvent that we fitted to DFT, searched at random for the complexes, intermediates and saddles, with protons passing directly or by way of the other molecules. It kept only paths on which the named etchant breaks the named bond, though a water may bind the centre too, and which leave the cluster's other bonds whole. So an attack by another of the molecules, on another bond or on a capping group may be faster. Most of that search ran on a quicker network that we taught to copy the potential, which then refined the lowest. All structures are closed shells, so no path by way of radicals, or of the solid's own electrons and holes, was searched.", "structures_and_vibrations": "B3LYP-D4 in PySCF, in a C-PCM continuum of water with SMD's radii (but at least 2 Å for metals), then converged the lowest candidates, followed each saddle downhill to both its ends by relaxations in short steps, and gave the vibrations, by differences of its forces. Its basis is def2-SVP on H to F, and def2-TZVP on heavier atoms without the main groups' f functions, with diffuse functions on N, chalcogens and halogens. Every structure, vibration and energy here is from DFT or beyond. ", "energies": "Final energies are single points by PySCF, in the def2-TZVPD basis with density fitting, in SMD's continuum of water at 25 °C, with SMD18's radii for Br and I and at least 2 Å for each metal. Elements past Kr have def2's scalar-relativistic core potentials, and there is no other relativity, no spin–orbit coupling and no counterpoise correction. The second continuum is C-PCM, with 1.2 times the van der Waals radii (1.32 Å for H, and at least 2.4 Å for metals) and no surface tensions. The values in a vacuum are on the same structures. There most ions with two or more negative charges don't bind their last electrons, which only the basis holds in. CCSD(T) is a composite estimate of its basis limit in a vacuum, with ωB97M-V's solvation energy added: Hartree–Fock in quadruple zeta, MP2's correlation extrapolated from triple and quadruple zeta (both by PySCF), and Psi4's DLPNO-CCSD(T) less its local MP2 in triple zeta, with its normal cut-offs, but for a tight one on pairs and looser ones on triples. The bases are jun-cc-pV(n+d)Z for H, B to F and Al to Cl, cc-pwCVnZ for the d block, and aug-cc-pwCVnZ less its highest diffuse shell for the heavier p block, with core potentials from Cu on. The d block's outer cores and the heavier p block's d shells are correlated, and other cores are frozen. On 14 small reactions of ours, the local approximation was 0.014 eV (0.6% of their mean size) from canonical CCSD(T) on average, and at most 0.04 eV (3%), and bound every complex a little too weakly.", "charges_and_bond_orders": "Charges, Wiberg's bond orders (both in intrinsic atomic orbitals) and frontier levels are ωB97M-V's in SMD. Atoms are numbered by their lines in that point's own structure, and angles are in degrees.", "free_energies": "A free energy adds to each method's energy the zero-point and thermal terms of a rigid rotor and harmonic oscillator, with Grimme's free-rotor entropy for soft modes, at 1 mol/L. Each state is the lowest arrangement that was found for it, with no symmetry number or entropy of conformers, so values are for one bond. Changes of conformer and of hydrogen bonds, the moves of protons away from an intermediate's centre or within the reactants' and products' complexes, and a metal's uptake of water are all taken to be fast.", "barriers_and_rates": "The barrier is the largest rise in free energy along the path, from the separate reactants, their complex, or any intermediate that is reached before that rise's top. B3LYP-D4, with estimated thermal terms, judges which minima off the path are so reached. But where such a minimum seemed deep enough to raise the barrier, and its way in lay within about 30 kJ/mol of that top, ωB97M-V at 25 °C settles it for all methods. Every method's barrier is along the path that is lowest by ωB97M-V, which needn't be its own lowest. Rates are Eyring's, with no tunnelling or recrossing. The continuum is that of pure water at 25 °C at every temperature, which is a rough stand-in for a hot or concentrated bath, and its own entropy is counted in the energy. Bringing molecules together costs a gas's entropy here, so a barrier from the separate reactants probably grows too fast with temperature, by roughly 15 kJ/mol in 100 K, and these rates give no reliable activation energy."}, "known_errors": "These calculations missed their check against measurements, in every method. On 31 measured rates of molecules in water, ωB97M-V's barriers are 13 kJ/mol (17%) off on average, which is over a hundredfold in rate. It orders 49 of 53 clearly different pairs of molecules' rates rightly, but its differences are about as far off as the measured ones are large. Against 19 etch rates of Si, Ge and their compounds, each taken as one site's barrier, it's 27 kJ/mol (30%) off, and orders only 16 of 21 clear pairs rightly, so it doesn't predict selectivities. Its 22 activation energies are 30 kJ/mol (51%) too low on average. No molecule tested an oxidation, fluoride's attack on Si, or any bond of Si or Ge but Si–O, and nothing tested HfO₂, ZrO₂, a low-k film or any III–V compound but AlN. In our oxidations by peroxides, ωB97M-V is on average 14 kJ/mol (about 12% of the barrier) above CCSD(T) at 100 highest saddles whose O–O is over 1.7 Å, by up to 49, but on average level with it at 292 shorter ones. So a barrier with a long O–O is probably too high, and its choice between two mechanisms with unlike O–O lengths is unreliable. The products' complex is the lowest oxidised form that was found, which may lie further steps beyond the last saddle. In our own tests, three new searches in place of the one, with an earlier and less thorough way of following them up, moved 102 barriers by 4 kJ/mol (6%) on average, 13 of them by over 10, and by at most 26. Converging and vibrating the structures again in a triple-zeta basis on every atom moved 21 smaller cases' barriers by 1.2 kJ/mol (1.4%) on average, and by at most 4. The forces leave out the grid's response. Adding it, on a finer grid, moved 34 structures' free energies by 0.3 kJ/mol on average (0.4% of a typical barrier), and by at most 3.", "separate_reactants": {"about": "The zero of every level is the cluster alone at 1 mol/L, and the etchant together with its waters at 1 mol/L, each in the continuum. That leaves out the coming together of F⁻ and H₂O₂ from a dilute bath, whose free energy is −6 kJ/mol by ωB97M-V at 1 mol/L, from three waters round each. The etchant's waters are arranged as in a further search, for forms with fewer hydrogen bonds, whose softer vibrations lower the free energy. ", "cluster": {"centre": "Si2", "centre's_charge": 2.04, "centre's_neighbours": [{"atoms": "Si2–C1", "group": "CH₃, which leaves", "length_ang": 1.815, "bond_order": 0.85, "charge": -0.97}, {"atoms": "Si2–F3", "group": "F", "length_ang": 1.599, "bond_order": 0.65, "charge": -0.57, "hydrogen_bonds_accepted": 0, "angle_from_the_leaving_atom": 113}, {"atoms": "Si2–F4", "group": "F", "length_ang": 1.599, "bond_order": 0.65, "charge": -0.57, "hydrogen_bonds_accepted": 0, "angle_from_the_leaving_atom": 113}, {"atoms": "Si2–F5", "group": "F", "length_ang": 1.599, "bond_order": 0.65, "charge": -0.57, "hydrogen_bonds_accepted": 0, "angle_from_the_leaving_atom": 113}], "highest_filled_eV": -12.514, "lowest_empty_eV": 0.85}, "etchant_with_its_waters": {"molecules": "H₂O₂ + F⁻ + 3 H₂O", "highest_filled_eV": -10.671, "imaginary_modes_counted_as_real_per_cm": ["10i"]}}, "mechanism": "oxidation in several steps", "lowest_path_found": [{"point": "the reactants' complex", "molecules": "SiCH₃F₃ + H₂O₂ + F⁻ + 3 H₂O", "free_energy_at_25_C_kJ_per_mol": {"ωB97M-V": 42.5, "PBE0-D3(BJ)": 43.3, "r²SCAN-D4": 36.7, "LC-ωPBE-D3(BJ)": 48.3, "CCSD(T)": 47.1, "ωB97M-V in C-PCM": 40.6}, "energy_without_thermal_terms_by_ωB97M-V_kJ_per_mol": -28.1, "centre": "Si2", "centre's_charge": 2.0, "centre's_neighbours": [{"atoms": "Si2–C5", "group": "CH₃, which leaves", "length_ang": 1.817, "bond_order": 0.85, "charge": -0.95}, {"atoms": "Si2–F1", "group": "F", "length_ang": 1.597, "bond_order": 0.65, "charge": -0.57, "hydrogen_bonds_accepted": 0, "angle_from_the_leaving_atom": 116}, {"atoms": "Si2–F3", "group": "F", "length_ang": 1.609, "bond_order": 0.64, "charge": -0.58, "hydrogen_bonds_accepted": 0, "angle_from_the_leaving_atom": 109}, {"atoms": "Si2–F4", "group": "F", "length_ang": 1.602, "bond_order": 0.65, "charge": -0.57, "hydrogen_bonds_accepted": 0, "angle_from_the_leaving_atom": 117}]}, {"point": "saddle 1", "what": "Between the two ends of its descents, Si2–O7 forms and H16 moves from O7 to F8.", "unstable_mode_per_cm": "127i", "that_mode_mostly_changes": ["Si2–O7"], "free_energy_at_25_C_kJ_per_mol": {"ωB97M-V": 52.2, "PBE0-D3(BJ)": 53.5, "r²SCAN-D4": 45.1, "LC-ωPBE-D3(BJ)": 58.1, "CCSD(T)": 59.9, "ωB97M-V in C-PCM": 46.4}, "energy_without_thermal_terms_by_ωB97M-V_kJ_per_mol": -15.9, "centre": "Si2", "centre's_charge": 1.96, "centre's_neighbours": [{"atoms": "Si2–C5", "group": "CH₃, which leaves", "length_ang": 1.838, "bond_order": 0.83, "charge": -0.94}, {"atoms": "Si2–F1", "group": "F", "length_ang": 1.644, "bond_order": 0.58, "charge": -0.61, "hydrogen_bonds_accepted": 0, "angle_from_the_leaving_atom": 102}, {"atoms": "Si2–F3", "group": "F", "length_ang": 1.612, "bond_order": 0.64, "charge": -0.58, "hydrogen_bonds_accepted": 0, "angle_from_the_leaving_atom": 121}, {"atoms": "Si2–F4", "group": "F", "length_ang": 1.613, "bond_order": 0.63, "charge": -0.58, "hydrogen_bonds_accepted": 0, "angle_from_the_leaving_atom": 121}, {"atoms": "Si2–O7", "group": "OH(O)", "length_ang": 2.268, "bond_order": 0.22, "charge": -0.41, "hydrogen_bonds_accepted": 1, "angle_from_the_leaving_atom": 82}], "other_changing_bonds": [{"atoms": "O7–H16", "length_ang": 1.085, "bond_order": 0.56}, {"atoms": "F8–H16", "length_ang": 1.305, "bond_order": 0.28}], "other_imaginary_modes_counted_as_real_per_cm": ["20i"]}, {"point": "intermediate 1", "what": "an adduct", "molecules": "SiCH₄O₂F₃⁻ + HF + 3 H₂O", "free_energy_at_25_C_kJ_per_mol": {"ωB97M-V": 42.4, "PBE0-D3(BJ)": 41.3, "r²SCAN-D4": 32.2, "LC-ωPBE-D3(BJ)": 46.6, "CCSD(T)": 51.3, "ωB97M-V in C-PCM": 36.2}, "energy_without_thermal_terms_by_ωB97M-V_kJ_per_mol": -30.4, "centre": "Si2", "centre's_charge": 1.9, "centre's_neighbours": [{"atoms": "Si2–C5", "group": "CH₃, which leaves", "length_ang": 1.863, "bond_order": 0.78, "charge": -0.94}, {"atoms": "Si2–F1", "group": "F", "length_ang": 1.674, "bond_order": 0.56, "charge": -0.59, "hydrogen_bonds_accepted": 1, "angle_from_the_leaving_atom": 117}, {"atoms": "Si2–F3", "group": "F", "length_ang": 1.749, "bond_order": 0.45, "charge": -0.62, "hydrogen_bonds_accepted": 1, "angle_from_the_leaving_atom": 95}, {"atoms": "Si2–F4", "group": "F", "length_ang": 1.693, "bond_order": 0.52, "charge": -0.65, "hydrogen_bonds_accepted": 0, "angle_from_the_leaving_atom": 95}, {"atoms": "Si2–O7", "group": "O(O)", "length_ang": 1.715, "bond_order": 0.66, "charge": -0.57, "hydrogen_bonds_accepted": 0, "angle_from_the_leaving_atom": 122}], "imaginary_modes_counted_as_real_per_cm": ["16i"]}, {"point": "saddle 2", "what": "Between the two ends of its descents, Si2–O9 forms, C5–O7 forms, Si2–C5 breaks, O6–O7 breaks and H16 moves from F8 to O6.", "unstable_mode_per_cm": "552i", "that_mode_mostly_changes": ["O6–O7", "C5–O7"], "free_energy_at_25_C_kJ_per_mol": {"ωB97M-V": 146.8, "PBE0-D3(BJ)": 137.6, "r²SCAN-D4": 92.0, "LC-ωPBE-D3(BJ)": 174.1, "CCSD(T)": 149.9, "ωB97M-V in C-PCM": 140.1}, "energy_without_thermal_terms_by_ωB97M-V_kJ_per_mol": 72.9, "centre": "Si2", "centre's_charge": 1.9, "centre's_neighbours": [{"atoms": "Si2–C5", "group": "CH₃, which leaves", "length_ang": 2.009, "bond_order": 0.52, "charge": -0.8}, {"atoms": "Si2–F1", "group": "F", "length_ang": 1.684, "bond_order": 0.53, "charge": -0.61, "hydrogen_bonds_accepted": 1, "angle_from_the_leaving_atom": 170}, {"atoms": "Si2–F3", "group": "F", "length_ang": 1.673, "bond_order": 0.53, "charge": -0.63, "hydrogen_bonds_accepted": 0, "angle_from_the_leaving_atom": 94}, {"atoms": "Si2–F4", "group": "F", "length_ang": 1.688, "bond_order": 0.53, "charge": -0.64, "hydrogen_bonds_accepted": 0, "angle_from_the_leaving_atom": 94}, {"atoms": "Si2–O7", "group": "O(O)", "length_ang": 1.734, "bond_order": 0.57, "charge": -0.52, "hydrogen_bonds_accepted": 0, "angle_from_the_leaving_atom": 72}, {"atoms": "Si2–O9", "group": "OH₂", "length_ang": 1.997, "bond_order": 0.34, "charge": -0.72, "hydrogen_bonds_accepted": 0, "angle_from_the_leaving_atom": 91}], "other_changing_bonds": [{"atoms": "C5–O7", "length_ang": 2.222, "bond_order": 0.27}, {"atoms": "O6–O7", "length_ang": 1.734, "bond_order": 0.64}, {"atoms": "O6–H16", "length_ang": 1.036, "bond_order": 0.63}, {"atoms": "F8–H16", "length_ang": 1.433, "bond_order": 0.2}], "other_imaginary_modes_counted_as_real_per_cm": ["4i"]}, {"point": "the products' complex", "molecules": "SiHOF₄⁻ + CH₄O + 3 H₂O", "free_energy_at_25_C_kJ_per_mol": {"ωB97M-V": -334.7, "PBE0-D3(BJ)": -328.6, "r²SCAN-D4": -334.3, "LC-ωPBE-D3(BJ)": -329.0, "CCSD(T)": -341.7, "ωB97M-V in C-PCM": -348.5}, "energy_without_thermal_terms_by_ωB97M-V_kJ_per_mol": -417.3, "centre": "Si2", "centre's_charge": 2.04, "centre's_neighbours": [{"atoms": "Si2–C5", "group": "CH₃(O), which leaves", "length_ang": 4.513, "bond_order": 0, "charge": -0.21}, {"atoms": "Si2–F1", "group": "F", "length_ang": 1.699, "bond_order": 0.52, "charge": -0.65, "hydrogen_bonds_accepted": 0}, {"atoms": "Si2–F3", "group": "F", "length_ang": 1.643, "bond_order": 0.58, "charge": -0.61, "hydrogen_bonds_accepted": 0}, {"atoms": "Si2–F4", "group": "F", "length_ang": 1.693, "bond_order": 0.51, "charge": -0.66, "hydrogen_bonds_accepted": 0}, {"atoms": "Si2–O7", "group": "OH", "length_ang": 1.655, "bond_order": 0.71, "charge": -0.91, "hydrogen_bonds_accepted": 1}, {"atoms": "Si2–F8", "group": "F", "length_ang": 1.642, "bond_order": 0.59, "charge": -0.61, "hydrogen_bonds_accepted": 0}], "imaginary_modes_counted_as_real_per_cm": ["7i"]}], "barrier": {"at_25_C_kJ_per_mol": {"ωB97M-V": 146.8, "PBE0-D3(BJ)": 137.6, "r²SCAN-D4": 92.0, "LC-ωPBE-D3(BJ)": 174.1, "CCSD(T)": 149.9, "ωB97M-V in C-PCM": 140.1}, "range_over_the_methods_kJ_per_mol": 82.1, "that_range_as_percent_of_ωB97M-V's_barrier": 56, "by_ωB97M-V_it_runs": "from the separate reactants to saddle 2", "its_parts_by_ωB97M-V_kJ_per_mol": {"energy_in_a_vacuum": 51.1, "the_continuum": 21.8, "zero_point_energy": 9.1, "thermal_enthalpy": -7.1, "minus_T_times_entropy": 71.9}, "the_same_rise_by_the_structures'_B3LYP-D4_kJ_per_mol": 129.6}, "rates": [{"celsius": 25, "barrier_by_ωB97M-V_kJ_per_mol": 146.8, "log10_of_the_rate_per_second_with_1_mol_per_L_of_etchant_with_its_parts_together": {"ωB97M-V": -12.9, "PBE0-D3(BJ)": -11.3, "r²SCAN-D4": -3.3, "LC-ωPBE-D3(BJ)": -17.7, "CCSD(T)": -13.5, "ωB97M-V in C-PCM": -11.7}}, {"celsius": 80, "barrier_by_ωB97M-V_kJ_per_mol": 159.4, "log10_of_the_rate_per_second_with_1_mol_per_L_of_etchant_with_its_parts_together": {"ωB97M-V": -10.7, "PBE0-D3(BJ)": -9.4, "r²SCAN-D4": -2.6, "LC-ωPBE-D3(BJ)": -14.8, "CCSD(T)": -11.2, "ωB97M-V in C-PCM": -9.7}}], "other_minima": [{"point": "intermediate 2", "what": "an adduct", "molecules": "SiCH₃F₄⁻ + H₂O₂ + 3 H₂O", "free_energy_at_25_C_kJ_per_mol": {"ωB97M-V": 4.5, "PBE0-D3(BJ)": 9.6, "r²SCAN-D4": 3.8, "LC-ωPBE-D3(BJ)": 12.9, "CCSD(T)": 6.6, "ωB97M-V in C-PCM": 0.4}, "energy_without_thermal_terms_by_ωB97M-V_kJ_per_mol": -68.4, "centre": "Si2", "centre's_charge": 1.95, "centre's_neighbours": [{"atoms": "Si2–C5", "group": "CH₃, which leaves", "length_ang": 1.857, "bond_order": 0.79, "charge": -0.95}, {"atoms": "Si2–F1", "group": "F", "length_ang": 1.696, "bond_order": 0.52, "charge": -0.65, "hydrogen_bonds_accepted": 0, "angle_from_the_leaving_atom": 97}, {"atoms": "Si2–F3", "group": "F", "length_ang": 1.653, "bond_order": 0.58, "charge": -0.59, "hydrogen_bonds_accepted": 1, "angle_from_the_leaving_atom": 121}, {"atoms": "Si2–F4", "group": "F", "length_ang": 1.642, "bond_order": 0.6, "charge": -0.6, "hydrogen_bonds_accepted": 0, "angle_from_the_leaving_atom": 122}, {"atoms": "Si2–F8", "group": "F", "length_ang": 1.78, "bond_order": 0.43, "charge": -0.6, "hydrogen_bonds_accepted": 2, "angle_from_the_leaving_atom": 91}]}], "net_reaction": {"about": "That bond's reaction with the neutral reagent, between separate molecules in the continuum with no explicit water, each at 1 mol/L but for water, which is pure. The path's own products may differ from these, as by taking up water. Against eight measured equilibria, ωB97M-V's net reactions are 28 kJ/mol (109%) too favourable for the four in which HF replaces a borate's OH, and 6 (47%) off on average for the rest.", "smiles": "C[Si](F)(F)F + OO >> CO[Si](F)(F)F + O", "free_energy_at_25_C_kJ_per_mol": {"ωB97M-V": -306.4, "PBE0-D3(BJ)": -300.3, "r²SCAN-D4": -303.6, "LC-ωPBE-D3(BJ)": -305.1, "CCSD(T)": -318.5, "ωB97M-V in C-PCM": -309.6}, "energy_without_thermal_terms_by_ωB97M-V_kJ_per_mol": -324.8}, "other_saddles_or_held_points": {"about": "These are the structures' own B3LYP-D4 energies, with no thermal terms, above the reactants' complex. None is on the paths above.", "list": [{"between": ["the reactants' complex", "intermediate 2"], "is_a_saddle": false, "energy_kJ_per_mol": 1.3, "changing_bonds_ang": ["Si–F 3.28"]}, {"between": ["an adduct", "an adduct"], "is_a_saddle": true, "energy_kJ_per_mol": 6.8, "changing_bonds_ang": ["F–H 1.39", "O–H 1.19", "O–H 1.23", "O–H 1.05"]}, {"between": ["the reactants' complex", "an adduct"], "is_a_saddle": true, "energy_kJ_per_mol": 10.3, "changing_bonds_ang": ["Si–O 2.82"]}, {"between": ["intermediate 1", "an adduct"], "is_a_saddle": true, "energy_kJ_per_mol": 25.4, "changing_bonds_ang": ["Si–O 2.45"]}]}, "starts_in_the_search": 6738, "series": ["Si–CH₃, with OH or F on the centre, in which what changes is the number of F groups on the centre", "SiF₃ bound to an organic group, in which what changes is the group that leaves", "SiF₃ bound to a bridging C, in which what changes is the group that leaves", "SiF₃–CH₃ with each etchant"], "structures_ang": {"the separate cluster": ["C -0.373 -0.771 -0.523", "Si 0.302 0.623 0.422", "F 0.434 0.323 1.987", "F 1.766 1.061 -0.048", "F -0.587 1.948 0.321", "H 0.281 -1.651 -0.417", "H -0.444 -0.506 -1.590", "H -1.378 -1.027 -0.152"], "the reactants' complex": ["F -0.910 -0.971 -0.640", "Si 0.420 -1.601 -1.258", "F -0.131 -2.835 -2.131", "F 1.190 -2.336 -0.061", "C 1.410 -0.505 -2.316", "O 1.380 0.361 0.763", "O 1.529 1.761 0.443", "F -0.420 0.322 2.550", "O -0.749 2.302 -0.891", "O -0.585 -2.294 2.595", "O -2.296 1.401 1.152", "H 1.808 0.349 -1.754", "H 0.775 -0.134 -3.137", "H 2.243 -1.077 -2.753", "H 0.691 0.365 1.504", "H 0.725 1.951 -0.118", "H -1.384 1.988 -0.194", "H -0.902 1.724 -1.654", "H 0.028 -2.575 1.900", "H -0.532 -1.301 2.582", "H -2.693 2.112 1.676", "H -1.597 0.992 1.743"], "saddle 1": ["F 0.066 3.098 1.741", "Si -0.185 1.601 1.113", "F -1.795 1.680 1.110", "F 0.434 1.901 -0.346", "C 0.708 0.520 2.302", "O -1.606 -0.398 -0.943", "O -0.681 -0.396 0.158", "F 1.095 -1.838 -0.532", "O -0.283 0.690 -3.007", "O 1.929 -0.866 -2.772", "O -2.144 -1.830 2.067", "H 1.249 -0.294 1.801", "H 1.420 1.119 2.888", "H -0.020 0.068 2.995", "H -1.102 0.049 -1.686", "H 0.128 -1.050 -0.149", "H 0.553 0.154 -3.001", "H -0.009 1.575 -2.719", "H 1.975 -1.581 -3.423", "H -1.620 -1.331 1.403", "H 1.645 -1.300 -1.916", "H -1.757 -1.571 2.916"], "intermediate 1": ["F -0.530 1.535 -0.559", "Si -1.359 0.483 0.444", "F -0.331 1.081 1.726", "F -2.116 -0.145 -0.934", "C -2.936 1.100 1.217", "O -1.027 -2.218 0.185", "O -0.653 -1.015 0.892", "F 1.404 -2.801 -0.717", "O 1.118 0.760 -2.631", "O 2.528 -0.737 -0.897", "O 2.332 0.689 1.369", "H -3.678 0.286 1.261", "H -3.371 1.892 0.584", "H -2.796 1.506 2.229", "H -0.148 -2.495 -0.177", "H 0.430 1.077 -2.013", "H 2.041 -0.191 -1.575", "H 0.643 0.214 -3.276", "H 2.462 -0.228 -0.039", "H 1.928 -1.840 -0.791", "H 2.679 0.217 2.142", "H 1.379 0.831 1.561"], "saddle 2": ["F 1.745 0.763 -0.173", "Si 0.400 0.766 -1.188", "F 1.290 0.541 -2.587", "F 0.465 2.450 -1.300", "C -1.371 0.644 -2.128", "O -0.432 0.521 1.710", "O -0.833 0.665 0.029", "F 0.401 -1.772 1.404", "O 0.516 -1.223 -1.054", "O -1.653 -3.430 1.639", "O 1.485 2.302 2.053", "H -1.547 -0.405 -2.392", "H -2.276 1.079 -1.692", "H -1.102 1.238 -3.017", "H 0.307 1.189 1.876", "H -0.034 -0.434 1.679", "H 1.326 -1.582 -1.450", "H 0.498 -1.532 -0.087", "H -0.895 -2.801 1.545", "H 2.051 2.121 2.820", "H -2.330 -3.089 1.036", "H 1.989 1.987 1.279"], "the products' complex": ["F 0.946 -2.742 -0.511", "Si 0.838 -1.626 -1.788", "F -0.788 -1.859 -1.815", "F 0.685 -0.571 -3.103", "C -2.471 0.877 -0.012", "O -1.459 1.441 0.822", "O 1.548 -0.423 -0.899", "F 1.744 -2.631 -2.718", "O 2.116 -0.775 1.726", "O -0.443 -0.372 2.544", "O 0.629 2.116 -0.786", "H -3.284 0.520 0.635", "H -2.081 0.027 -0.595", "H -2.878 1.631 -0.707", "H -0.710 1.739 0.246", "H 1.782 -0.629 0.044", "H 2.660 -0.032 2.029", "H 1.212 -0.602 2.098", "H -0.826 0.316 1.936", "H -0.556 -0.014 3.437", "H 0.997 1.205 -0.920", "H 0.338 2.404 -1.664"], "intermediate 2": ["F 0.645 3.321 2.190", "Si 0.520 1.992 1.144", "F -0.485 1.255 2.231", "F 2.123 1.692 1.331", "C -0.153 2.928 -0.312", "O 1.844 -1.827 0.408", "O 0.772 -2.777 0.572", "F 0.449 0.468 0.228", "O -1.229 -1.536 2.131", "O -0.126 -2.887 -1.932", "O -1.041 -0.318 -1.922", "H -0.205 4.011 -0.136", "H 0.467 2.739 -1.203", "H -1.166 2.561 -0.547", "H 1.372 -0.960 0.402", "H 0.429 -2.889 -0.365", "H -0.988 -0.594 2.108", "H -0.543 -1.975 1.584", "H -0.878 -3.488 -2.045", "H -0.506 -1.974 -2.008", "H -0.530 0.047 -1.169", "H -0.770 0.210 -2.688"]}, "run_times": ["search by a learned potential (OrbMol-v2) plus a model of solvation, 2 runs (14 to 22 atoms): 355 to 1,061 s each on 16 vCPUs (AMD EPYC).", "convergence of saddles, with the descents to their ends, by B3LYP-D4 in C-PCM water, in PySCF, 9 runs (22 atoms): 37 to 568 s each on 8 vCPUs (AMD EPYC, Intel Xeon).", "relaxation of the lowest candidates by B3LYP-D4 in C-PCM water, in PySCF, 5 runs (22 atoms): 224 to 370 s each on 8 vCPUs (AMD EPYC, Intel Xeon).", "vibrations by B3LYP-D4 in C-PCM water, in PySCF, 6 runs (22 atoms): 417 to 615 s each on 16 vCPUs (AMD EPYC, Intel Xeon).", "def2-TZVPD single points in PySCF, in four functionals in SMD water, and in ωB97M-V also in C-PCM and a vacuum, 12 runs (3 to 22 atoms): 18 to 911 s each on 4 vCPUs (AMD EPYC, Intel Xeon).", "search by a learned potential (OrbMol-v2) plus a model of solvation, 4 runs (3 to 9 atoms): 10 to 60 s each on 4 vCPUs (AMD EPYC, Intel Xeon).", "relaxation of the lowest candidates by B3LYP-D4 in C-PCM water, in PySCF, 5 runs (3 to 14 atoms): 17 to 152 s each on 4 vCPUs (AMD EPYC).", "vibrations by B3LYP-D4 in C-PCM water, in PySCF, 5 runs (3 to 14 atoms): 7 to 247 s each on 4 vCPUs (AMD EPYC)."]}